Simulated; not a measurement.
{"formula": "SrNiO3", "space_group": "P6_3/mmc", "property": "surface energy and band edges", "of": {"face": "(1 0 -1 2)", "termination": "2 O, with SrO at 0.35 Å beneath it as cut"}, "method": {"name": "r²SCAN+U (U = 2.4 eV on Ni) on a slab, with HSE06 for the band edges that are marked so", "program": "dft", "known_error": "In our tests on ten faces, ionisation energies were on average 0.4 eV off in HSE06 and 0.8 in r²SCAN, and up to 1.1 and 1.7 too low (MgO), and seven faces' affinities 0.3 and 0.4 eV off on average, and up to 0.9 and 1.2; the surface energy is untested. No slab in those tests had a U."}, "notes": ["The slab has no spin, so any moment that Ni would take up at the face is left out.", "The band edges given are the crystal's own.", "The surface stress is rough: in our test on one face of a metal, it went from 0.8 to 1.9 N/m with the mesh and the thickness.", "The cut breaks 28.5 Sr–O (2.69 to 2.90 Å) and 10.7 Ni–O (1.86 Å) bonds per nm², for the two new faces together.", "With a U, the d or f electrons at a face may have several states, and no other was sought.", "The slab is bare and stoichiometric. A learned potential (PET-OMat) chose its cut and starting positions, from which r²SCAN+U relaxed it, with its middle held. A reconstruction may have been missed.", "The remaining notes are on the crystal's structure and ground state.", "In a compound of low-spin Fe, Co or Ni without moments, the gap in r²SCAN+U can be too wide as well as too narrow."], "caution": "Some of these results are doubtful; see the notes after them.", "structure": {"cell": {"a": 5.379, "c": 4.734}, "sites": [["Sr", "2c", "1/3", "2/3", 0.25], ["Ni", "2a", 0, 0, 0], ["O", "6h", 0.8459, 0.6918, 0.25]], "relaxed_in": "r²SCAN+U (U = 2.4 eV on Ni)", "starting_structure": "a calculated one from the Materials Cloud three-dimensional crystals database, as copied in the data set Massive Atomic Diversity", "slab": {"atoms": 80, "thickness_A": 16.9, "surface_cell": {"a": 5.38, "b": 10.45, "gamma": 90.0}}}, "values": {"surface_energy_J_per_m2": 1.75, "ionisation_energy_eV": 6.54, "electron_affinity_eV": 4.78, "ionisation_energy_hse06_eV": 7.44, "electron_affinity_hse06_eV": 4.41, "work_function_eV": 5.33, "gap_at_face_eV": 0.0, "tensile_surface_stress_averaged_over_directions_N_per_m": 0.7, "outer_atoms_move_out_from_slab_middle_A": {"O": 0.33}}, "ground_state": {"method": "r²SCAN+U", "program": "dft", "energy_above_hull_meV_per_atom": 17, "magnetic_order": "none"}, "notes_on_the_results": {"notes": ["Relaxing forms new O–O bonds of 1.43 Å.", "Relaxed in the learned potential, the crystal itself gains a little by distorting, which may have lowered this surface energy by up to 0.11 J/m².", "The face has states of its own at the Fermi level. Moments or a larger reconstruction could open a gap and lower the energy.", "The band edges in HSE06 rest on its gap for the crystal, of 3.03 eV. If this gap lies between the filled and the empty d levels of Ni, HSE06 may overstate it, since in pyrite it sets such levels over 1 eV farther apart than GW does (Zhang and Jiang, 2021, Front. Chem. 9, 747972).", "HSE06 was run on a mesh that is coarse for a slab with no gap, so its band edges are less sure.", "The remaining notes are on the crystal's structure and ground state.", "The crystal lies 17 meV per atom above another structure of this formula, one from our own calculations in space group Pnma."]}, "run_times": {"this_property": ["The learned potential PET-OMat, first guess at the structure, which DFT may not use (10 atoms): 13 s on 4 vCPUs (AMD EPYC).", "The learned potential PET-OMat, screening and relaxations of candidate slabs, 3 runs (at most 128 atoms): from 1.9 min (1 face) to 5.7 min (12 faces) on 16 vCPUs, summing to 9.9 min.", "r²SCAN+U relaxation in a fixed cell, 7 runs (cell with vacuum): from 23 s (30 atoms, 12 k-points, 4 steps) to 25 min (80 atoms, 28 k-points, 8 steps) on 16 vCPUs, summing to 57 min.", "r²SCAN+U single point, 6 runs: from 10 s (10 atoms, 135 k-points) to 2.6 min (40 atoms, 15 k-points, cell with vacuum) on 4 vCPUs (AMD EPYC), summing to 6.2 min.", "r²SCAN+U single point, 5 runs: from 24 s (50 atoms, 20 k-points, cell with vacuum) to 3.6 min (50 atoms, 66 k-points, cell with vacuum) on 16 vCPUs (AMD EPYC), summing to 11 min.", "r²SCAN+U single point (80 atoms, 66 k-points, cell with vacuum): 17 min on 32 vCPUs (AMD EPYC).", "r²SCAN+U single point with band energies, 2 runs (cell with vacuum): 58 s (60 atoms, 15 k-points, bands at 18 k-points) and 2.2 min (50 atoms, 20 k-points, bands at 28 k-points) on 16 vCPUs (AMD EPYC).", "r²SCAN+U single point with band energies, 2 runs (10 atoms, bands at 1 k-point): 8 s (80 k-points) and 9 s (5×5×5 k-mesh) on 4 vCPUs (AMD EPYC).", "r²SCAN+U single point with band energies (80 atoms, 66 k-points, bands at 18 k-points, cell with vacuum): 18 min on 32 vCPUs (AMD EPYC).", "HSE06 single point with band energies (10 atoms, 5×5×5 k-mesh, bands at 2 k-points): 25 s on 16 vCPUs (AMD EPYC).", "HSE06 single point, 3 runs (cell with vacuum): from 3.0 min (30 atoms, 9 k-points) to 20 min (50 atoms, 8 k-points) on 16 vCPUs (AMD EPYC), summing to 31 min.", "Together these used 49 vCPU-hours.", "These runs were for 3 cuts of its faces together."]}}